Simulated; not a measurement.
{"formula": "Pt5Zn2Al", "space_group": "Pbam", "property": "optical response and colour of a metal", "method": {"name": "r²SCAN", "program": "dft", "known_error": "In our tests on 21 metals, its reflectance near 633 nm missed the measured one by 4 percentage points in the median, but by 19 to 28 in copper, TiN and AuAl₂, and in an earlier test by 38 in VN."}, "notes": ["The spectrum is that of independent particles, without local fields or spin–orbit coupling. The free electrons' damping isn't calculated, but taken as 0.1 eV. The transitions between bands are smeared by 0.1 eV, and their lifetimes, which would smooth peaks and dips, are left out.", "A reflectance is a flat surface's at normal incidence, and the colour is that of its mirror reflection in daylight. They and ε are means over polarisations. The film is free-standing and has that mean ε, and the sunlight is AM1.5G. The sphere is far smaller than the wavelength, and a value for a range is a mean over photon energy.", "The lowest plasmon is taken as the first energy at which ε₁ rises through zero with an ε₂ under 2, or under 5 if that zero is sharp. The strongest peak of energy loss can lie far higher. Over 8 eV ε₁ often grazes zero, so the plasmon can be many eV wide, and another zero could have counted. Its energy hasn't been tested against measurement."], "structure": {"cell": {"a": 5.418, "b": 10.655, "c": 4.021}, "sites": [["Pt", "2a", 0, 0, 0], ["Pt", "4g", 0.0688, 0.2634, 0], ["Pt", "4h", 0.1958, 0.607, 0.5], ["Zn", "4h", 0.1821, 0.8611, 0.5], ["Al", "2c", 0, 0.5, 0]], "relaxed_in": "r²SCAN", "starting_structure": "a calculated one from the Alexandria database"}, "values": {"unscreened_plasma_energy_of_free_electrons_eV": 3.98, "least_unscreened_plasma_energy_over_polarisations_eV": 3.54, "polarisation_of_plasmon_and_onset": "along b", "lowest_plasmon_eV": 18.26, "interband_onset_eV": null, "reflectance_percent": {"450 nm": 60, "550 nm": 65, "633 nm": 68, "650 nm": 69}, "permittivity_at_633_nm": {"ε1": -12, "ε2": 26}, "interband_ε2": {"0.5 eV": 65, "0.75 eV": 49, "1 eV": 38, "1.25 eV": 44, "1.5 eV": 49, "2 eV": 24, "3 eV": 11, "5 eV": 6.5}, "plasmonic_quality_−ε1/ε2_at_633_nm": 0.47, "colour_CIELAB": {"L*": 85, "a*": 0, "b*": 5, "C*": 5}, "sunlight_absorbed_by_an_opaque_piece_percent": 35, "daylight_through_a_10_nm_film_percent": 20, "width_of_hyperbolic_range_eV": 0.0, "absorption_of_a_small_sphere_in_water_um2_per_um3": {"400 to 700 nm": 16, "700 to 1350 nm": 3.1}, "mean_interband_ε2_from_800_to_2500_nm": 47}, "ground_state": {"method": "r²SCAN", "program": "dft", "energy_above_hull_meV_per_atom": 12, "magnetic_order": "none"}, "notes_on_the_results": {"notes": ["The free electrons' plasma energy is 3.98 eV (3.5 along a, 4.4 along b and 3.9 along c). The plasmon is given for light polarised along b, where the crystal conducts best. That polarisation's ε₁ first rises through zero at 1.14 eV, but with an ε₂ of 41 that is too damped to count as a plasmon. The lowest zero that is sharp, or has little loss, is the plasmon at 18.26 eV.", "Up to 8 eV, the mean ε₂ of the transitions between bands has a local peak of 51 at 1.4 eV. For light polarised along b, the ε₂ of the transitions between bands is already over 1 at 0.3 eV, the lowest energy that is looked at, so no onset is given. A clear window, in which it stays under 1 just above the plasmon, is looked for only where the plasmon lies under 5 eV.", "At 633 nm, depending on the polarisation, it reflects 66% along a, 73% along b and 65% along c, a contrast of 8 points.", "The absorption of a small sphere of it in water has no strong, clear peak between 0.5 and 5 eV, but rises to 58 μm² per μm³ by 5 eV. The sphere's plasmon needs ε₁ near −3.5 and a small ε₂.", "From 0.83 eV to 1.14 eV, ε₁ is negative for one polarisation and positive for another, and that is the widest of several such stretches. But to count as hyperbolic it has to be larger in size than ε₂ in both, and no such range is 0.05 eV wide. Within that stretch it comes nearest at 0.97 eV, where ε is 4.5 + 41i along a, −10 + 47i along b and 7.7 + 34i along c."]}, "run_times": {"this_property": ["r²SCAN single point with independent-particle optics (16 atoms, 252 k-points, 126-point k-mesh for the optics, 241 bands, k·p interpolation between the k-points): 4.1 min on 4 vCPUs (Intel Xeon)."]}}